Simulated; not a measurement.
{"fragment": "CH2CHCHC", "formula": "C4H4", "face": "Ir(100)", "about": "Part of a network of reactions for the thermal atomic layer deposition of Ir on itself. The slab was cut from the crystal at rev-vdW-DF2's lattice (a = 3.859 Å), and is 7.7 Å thick, with its lowest 60% of atoms held. In rev-vdW-DF2 its surface energy is 22% above that of the lowest face that was tried, (111). In rev-vdW-DF2's tests of this slab with Cl, CO and an adatom, a finer k-mesh than the energies' moved an energy of adsorption by up to 0.009 eV (0.5%), a wider cell (where the site was the same) by 0.02 eV (0.9%), and more held layers by 0.06 eV (3.3%), where the percentages are of those energies' mean size. This face is as it was cut. A real clean Ir(100) takes on a denser, nearly hexagonal top layer, which many adsorbates undo, and which wasn't calculated.", "method": "Plane-wave PAW DFT. rev-vdW-DF2 made the structures and vibrations, from starts that learned potentials proposed, and r²SCAN+rVV10, optB88-vdW and RPBE are single points on those structures. optB88-vdW is close kin to rev-vdW-DF2, so their agreement shows little, and RPBE has no dispersion, so it binds large fragments too weakly. A star marks what is adsorbed. Each fragment is alone in its cell on a clean face, where a film that grows is crowded and rough. Energies are electronic, with no zero-point energy unless they say so. The slab is Ir80, with its lowest 48 atoms held, in a cell of 1.19 nm² by 25 Å, with a dipole correction. Its k-mesh is 2×2 shifted for structures and 3×3 shifted for energies, which are extrapolated from a Gaussian smearing of 0.2 eV. Each energy had a search for lower electronic states. rev-vdW-DF2's also tested for a magnet, and the other methods have spin only where it found one. Free molecules and solids were relaxed in rev-vdW-DF2 too, in cells and meshes of their own, and each method has one cutoff for them and the slab. Atoms count as bonded within 1.22 times the sum of their covalent radii plus 0.1 Å, and hollows of different stacking aren't told apart. Wavenumbers are with the slab held still, so by the reduced mass the stretch of a bond to one of its atoms is too low, by up to about half where that atom is much the lighter.", "search": "The learned potential PET-MAD relaxed 112 starts, which were made by docking it at random sites. It then tried 64 changes to the lowest. Another learned potential relaxed 144 more starts. DFT relaxed 5 of the proposed structures.", "known_errors": ["Against 9 binding energies of H, O and small molecules on Ru, Rh and Ir, derived from measurements, the mean absolute error was 0.33 eV (29% of the mean size) in rev-vdW-DF2, 0.49 (43%) in r²SCAN+rVV10, 0.33 (29%) in optB88-vdW and 0.29 (25%) in RPBE. In rev-vdW-DF2, all of them were too strong. RPBE's error is mostly that of NH₃ and two alkanes, which it binds too weakly or not at all. In rev-vdW-DF2, 7 differences between them of over 0.2 eV (0.61 on average) were 25% off, and 100% had the right sign. So rev-vdW-DF2 missed our pass mark (0.2 eV and 25%, with differences under 50% off and 85% right in sign). Trends between faces are barely tested. No measured case had a halogen, a precursor or a large ligand, or was on Mo or a compound.", "A random 75 early fragments were searched again, about three times as hard and from another seed. In rev-vdW-DF2 that found a state over 0.1 eV lower (3% of a mean formation energy) in 6 of them, by at most 0.8 eV. The larger ones among them had had about 50 to 65 starts on PET-MAD, where later ones have 112."], "first_starts_that_became_something_else_on_PET-MAD": {"CH2CHCC* + H*": 1}, "formation_energy_eV": {"reaction": "4 CH4(g) → CH2CHCHC* + 6 H2(g)", "rev-vdW-DF2": 2.92, "r²SCAN+rVV10": 3.19, "optB88-vdW": 3.07, "RPBE": 4.44, "range": "1.52 eV, 45% of their mean size (0.27 eV without RPBE)", "signs": "agree"}, "in_rev-vdW-DF2": {"bonded": "C to 3 Ir; C to 1 Ir (×3)", "bonds_to_the_slab_Å": {"C1–Ir(s)": [2.0, 2.07, 2.3], "C2–Ir(s)": [2.22], "C4–Ir(s)": [2.12], "C6–Ir(s)": [2.2]}, "own_bonds_Å": {"C1–C2": 1.45, "C2–H3": 1.1, "C2–C4": 1.51, "C4–H5": 1.1, "C4–C6": 1.49, "C6–H7": 1.1, "C6–H8": 1.1}, "bader_charge_e": -0.44, "bader_charges_e": {"C1": -0.39, "C2": -0.07, "H3": 0.07, "C4": -0.08, "H5": 0.06, "C6": -0.11, "H7": 0.04, "H8": 0.04}, "work_function_eV": {"clean": 5.81, "with_it": 5.22}, "d_band_centre_of_the_bonded_atoms_when_clean_eV": -2.02, "largest_move_of_a_slab_atom_Å": 0.13, "wavenumbers_cm-1": "135 168 262 335 390 399 449 541 608 661 760 870 888 998 1067 1081 1102 1238 1270 1372 2934 2967 2974 3021", "poses_and_their_eV_above_it_on_the_structures_mesh": [["C to 3 Ir; C to 1 Ir (×3)", 0.0], ["C to 3 Ir; C to 1 Ir (×3)", 0.07], ["C to 4 Ir; C to 1 Ir (×2); C to 2 Ir; H to 1 Ir", 0.1], ["C to 2 Ir; C to 1 Ir (×3)", 0.12], ["C to 4 Ir; C to 1 Ir", 0.29]], "structure_Å": "C1 0.00 0.00 1.15; C2 -0.13 1.20 1.96; H3 -0.90 1.26 2.75; C4 1.12 2.03 2.02; H5 1.94 1.55 2.58; C6 1.09 3.51 2.09; H7 1.91 3.94 2.68; H8 0.12 3.93 2.40; Ir(s) -1.26 -1.13 0.08; Ir(s) -1.22 1.63 0.07; Ir(s) 1.44 -1.06 0.10; Ir(s) 1.54 1.66 -0.02; Ir(s) 1.47 4.32 0.08"}, "run_times": ["a search for a fragment's poses with the learned potential PET-MAD (88 atoms): 563 s on 16 vCPUs (AMD EPYC).", "relaxations with a learned potential, and not DFT (88 atoms): 19 s on one shared H100.", "rev-vdW-DF2 relaxation of a slab, 6 runs (80 to 88 atoms): 58 to 364 s each on 16 vCPUs (Intel Xeon).", "rev-vdW-DF2 single point on a slab, with a search for lower electronic states, 4 runs (80 to 88 atoms): 29 to 1,047 s each on 16 vCPUs (AMD EPYC, Intel Xeon).", "r²SCAN+rVV10 single point on a slab, with a search for lower electronic states, 2 runs (80 to 88 atoms): 193 to 358 s each on 16 vCPUs (AMD EPYC).", "optB88-vdW single point on a slab, with a search for lower electronic states, 2 runs (80 to 88 atoms): 49 to 77 s each on 16 vCPUs (AMD EPYC).", "RPBE single point on a slab, with a search for lower electronic states, 2 runs (80 to 88 atoms): 48 to 56 s each on 16 vCPUs (AMD EPYC).", "rev-vdW-DF2 force constants of an adsorbate by finite differences in the DFT code, 2 runs (88 atoms): 377 to 471 s each on 16 vCPUs (AMD EPYC)."]}